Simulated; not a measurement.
{"what": "The passage of one Ga atom through monolayer 1H-WSe₂ with two neighbouring Se vacancies in the upper face.", "series": ["Metals through monolayer 1H-WSe₂ with two neighbouring Se vacancies in the upper face (the metal changes)", "Ga through openings in monolayer 1H-WSe₂ (the opening changes)"], "method": "Plane-wave PAW DFT in our DFT code, with a smooth cutoff about 450 eV, Gaussian smearing of 0.01 eV, a dipole correction and a search for lower electronic states at each minimum and top. Structures, and every value that names no other method, are from r²SCAN+rVV10 on Γ alone, at its own lattice constant. The values of HSE06+rVV10, rev-vdW-DF2, RPBE are single points at those structures, and not their own minima or saddles. HSE06's rVV10 has our DFT code's own fitted damping. RPBE has no dispersion. Each value under energies includes the change that r²SCAN+rVV10 gave on a Γ-centred 3×3 k-mesh. The periodic cell is neutral, with one guest, and the sheet free-standing, with no substrate, metal film or field. Energies are static, with no zero-point or thermal terms, and with collinear spin and no spin–orbit coupling.", "search": "The learned potential PET-MAD-S 1.6 proposed the structures: it dropped the atom on up to ten spots of each face (or of one, where they're alike) and put it at 16 random places in the sheet, all within 2.3 Å of the defect's middle, and relaxed 14 ways through, of which 1 had its minima relaxed in DFT. The minima and tops given here were then relaxed in r²SCAN+rVV10, with every atom free and the cell fixed, the tops by a climbing elastic band. The atom was also dropped into the widest channel in r²SCAN+rVV10 itself. The path is the lowest over all those hops, which may be joined through copies by symmetry. Hops that looked far lower than the highest weren't climbed. No path was tried on which the atom stays behind in place of one of the sheet's, so a lower route may exist. The landings and the path were chosen on the coarser k-mesh. In choosing the deepest minimum, one more within 0.15 eV of the lowest was also compared on the finer one.", "lab_check": "The barriers are unchecked, as we found no measured one for a metal's passage through a known opening. Against related measurements, mostly on supported sheets or bulk crystals, r²SCAN+rVV10 missed two of our marks. Taking a top under the free atom's energy plus 0.3 eV as passable, it gave 4 of 5 reported outcomes (3 of them inferred with DFT's help), but not the only one that was blocked, Au at bilayer silica. For K on graphene it gave a binding 46% (0.46 eV) stronger, and a height just over 7% lower, than those on graphite, against marks of 25% and 7%. It met our marks on 6 bond lengths in graphene's holes (1.2% off on average; 4 are EXAFS fits of N-doped carbon powders) and on adatoms' sites and magnetism (5 of 6 right, but not Co's site).", "known_errors": "The search can miss a lower path or minimum. A second one, with other random starts and twice the effort, moved 5 of 58 random cases' barriers by over 0.1 eV: one down by 0.4 eV (53%), and four up by 8 to 14%. Another learned potential led DFT to a barrier over 0.1 eV lower in 2 of 27 (by 4 to 5%), and to such a deeper minimum in 1 of 28 (by 7% of its binding). Cells about twice as large moved 10 barriers by 0.05 eV on average (1.5% of their mean, but 45% of the smallest), and their binding energies by up to 7%, though the cases that depend most on the k-mesh weren't among them. In 4 cases VASP, on the same structures, differed by up to 0.02 eV in the barrier (at most 8%) and up to 0.13 eV in the binding energy (29% of that one).", "definitions": "A minimum counts if the guest has pulled none of the sheet's atoms from its place and lies within 3.1 Å of the defect's axis, or else only where no other was found. A landing is the lowest such one that an atom dropped from that side relaxed into, which can lie within the sheet, or at which the proposed paths stopped at over 2.2 Å from the middle on that side, if the way from there has the same top. A barrier is the path's top over that landing, so it leaves out the energy to get away again afterwards. The binding energy is the free atom's and the empty sheet's, less that of the deepest minimum that counts, which needn't lie on the path. A height is over the sheet's middle plane, as that lies about the atom. The solid metal is α-Ga.", "empty_sheet": {"cell": "W27Se52", "unstrained_lattice_constant_A": 3.299, "faces_are_alike": false, "widest_straight_channel_radius_to_the_nuclei_A": 1.67, "cell_moment_muB": {"r²SCAN+rVV10": 0.0, "HSE06+rVV10": 0.0, "rev-vdW-DF2": 0.0, "RPBE": 0.0}, "highest_filled_and_lowest_empty_level_from_the_upper_vacuum_eV": {"r²SCAN+rVV10": [-5.39, -4.25], "HSE06+rVV10": [-5.62, -4.1]}, "about": "This is the lowest form that was found from starts near the plain cut. One whose atoms have hopped to other sites could be lower.", "largest_move_as_the_opening_relaxed_A": 0.35}, "free_atom_moment_muB": {"r²SCAN+rVV10": 1.0, "HSE06+rVV10": 1.0, "rev-vdW-DF2": 1.0, "RPBE": 1.0}, "energies": {"barrier_from_above_eV": {"r²SCAN+rVV10": 3.44, "HSE06+rVV10": 3.71, "rev-vdW-DF2": 3.36, "RPBE": 3.15}, "barrier_from_below_eV": {"r²SCAN+rVV10": 2.63, "HSE06+rVV10": 2.72, "rev-vdW-DF2": 2.79, "RPBE": 2.82}, "binding_energy_eV": {"r²SCAN+rVV10": 2.44, "HSE06+rVV10": 2.7, "rev-vdW-DF2": 2.07, "RPBE": 1.33}, "top_over_the_free_atom_eV": {"r²SCAN+rVV10": 1.0, "HSE06+rVV10": 1.01, "rev-vdW-DF2": 1.29, "RPBE": 1.82}, "deepest_minimum_over_the_solid_metal_eV": {"r²SCAN+rVV10": 0.59}, "top_over_the_solid_metal_eV": {"r²SCAN+rVV10": 4.03}, "deepest_minimum_over_an_adatom_on_the_perfect_sheet_eV": {"r²SCAN+rVV10": -1.52, "HSE06+rVV10": -1.77, "rev-vdW-DF2": -1.11, "RPBE": -0.86}, "top_over_an_adatom_on_the_perfect_sheet_eV": {"r²SCAN+rVV10": 1.92, "HSE06+rVV10": 1.94, "rev-vdW-DF2": 2.25, "RPBE": 2.29}}, "agreement": {"barrier_from_above": "The 4 functionals span 0.56 eV (16% of r²SCAN+rVV10's value), and agree on the sign.", "binding_energy": "The 4 functionals span 1.37 eV (56% of r²SCAN+rVV10's value), and agree on the sign.", "top_over_the_free_atom": "The 4 functionals span 0.82 eV (82% of r²SCAN+rVV10's value), and agree on the sign."}, "rates": {"about": "log₁₀ of the passages a second of an atom at the upper landing, by Arrhenius's law with an assumed, and not calculated, attempt frequency of 10¹³ per second. It leaves out getting away on the far side, and the atom's leaving by easier ways.", "at_100_C": {"r²SCAN+rVV10": -33.5, "HSE06+rVV10": -37.1, "rev-vdW-DF2": -32.4, "RPBE": -29.5, "spread_in_decades": 7.6}, "at_400_C": {"r²SCAN+rVV10": -12.8, "HSE06+rVV10": -14.8, "rev-vdW-DF2": -12.2, "RPBE": -10.6, "spread_in_decades": 4.2}}, "landing_from_above": {"height_A": 1.45, "nearest_neighbours_A": {"W": [2.5, 2.51, 2.61]}, "guest_hirshfeld_moment_muB": 0.15, "guest_bader_charge_e": 0.16, "largest_move_of_a_sheet_atom_A": 0.33, "cell_moment_muB": {"r²SCAN+rVV10": 1.0, "HSE06+rVV10": 1.0, "rev-vdW-DF2": 1.0, "RPBE": 1.0}, "highest_filled_and_lowest_empty_level_from_the_upper_vacuum_eV": {"r²SCAN+rVV10": [-5.18, -4.58], "HSE06+rVV10": [-5.43, -4.46]}}, "landing_from_below": {"height_A": -3.57, "nearest_neighbours_A": {"Se": [2.72, 2.73, 2.73]}, "guest_hirshfeld_moment_muB": 0.0, "guest_bader_charge_e": 0.6, "largest_move_of_a_sheet_atom_A": 0.12, "cell_moment_muB": {"r²SCAN+rVV10": 1.0, "HSE06+rVV10": 1.0, "rev-vdW-DF2": 1.0, "RPBE": 1.0}, "highest_filled_and_lowest_empty_level_from_the_upper_vacuum_eV": {"r²SCAN+rVV10": [-4.68, -4.2], "HSE06+rVV10": [-4.91, -4.06]}}, "top_of_the_path": {"height_A": -2.23, "nearest_neighbours_A": {"Se": [2.25, 2.4, 2.47], "W": [2.53]}, "guest_hirshfeld_moment_muB": 0.19, "guest_bader_charge_e": 0.71, "sheet_bonds_opened": ["Se–W from 2.49 to 3.97 Å"], "largest_move_of_a_sheet_atom_A": 1.02, "cell_moment_muB": {"r²SCAN+rVV10": 1.0, "HSE06+rVV10": 1.0, "rev-vdW-DF2": 1.0, "RPBE": 1.0}, "highest_filled_and_lowest_empty_level_from_the_upper_vacuum_eV": {"r²SCAN+rVV10": [-4.86, -4.41], "HSE06+rVV10": [-5.1, -4.32]}, "energy_of_bending_the_sheet_alone_eV": 3.86}, "path": {"about": "From above to below, in r²SCAN+rVV10, without the finer mesh. Energies count from the landing from above, and the images' include the smearing's entropy.", "steps": [{"minimum_eV": 0.0, "height_A": 1.45, "nearest_neighbours_A": {"W": [2.5, 2.51, 2.61]}}, {"hop": "climbed", "top_eV": 3.42, "images_height_A": [1.45, 1.1, 0.51, -0.12, -0.82, -1.48, -2.23, -3.09, -3.57], "images_eV": [0.0, 1.54, 1.84, 2.29, 3.03, 3.23, 3.42, 2.24, 0.81], "images_cell_moment_muB": [1.0, 1.0, 1.0, 1.0, 1.0, 1.0, 1.0, 1.0, 1.0]}, {"minimum_eV": 0.81, "height_A": -3.57, "nearest_neighbours_A": {"Se": [2.72, 2.73, 2.73]}}], "crosses_this_far_from_the_axis_A": 1.4}, "structures": {"about": "Cartesian positions in Å, from r²SCAN+rVV10, of the guest and of 24 of the sheet's atoms about its way.", "cell": [[14.846, 8.572, 0.0], [-14.846, 8.572, 0.0], [0.0, 0.0, 17.0]], "empty": ["W 2.30 -0.55 -0.15", "Se 3.95 -1.41 1.60", "Se 4.11 -1.41 -1.70", "Se -3.97 1.44 1.63", "Se -4.11 1.45 -1.69", "W -0.72 -0.41 -0.25", "Se 0.80 -1.45 -1.93", "W -2.35 2.32 -0.11", "Se -0.86 1.42 -1.93", "Se -2.41 4.18 1.62", "Se -2.49 4.28 -1.70", "W 0.68 2.27 -0.15", "Se 2.18 1.26 1.59", "Se 2.45 1.41 -1.73", "Se 0.75 4.13 1.60", "Se 0.83 4.26 -1.70", "W 4.04 2.34 0.04", "W -2.40 -3.26 -0.02", "Se -0.74 -4.16 1.63", "Se -0.80 -4.28 -1.69", "W 0.84 -3.19 -0.11", "W -4.03 -0.44 -0.02", "Se -2.20 -1.27 1.57", "Se -2.45 -1.41 -1.76"], "landing_from_above": ["Ga -0.93 1.23 1.45", "W 2.35 -0.58 -0.15", "Se 3.99 -1.44 1.59", "Se 4.13 -1.41 -1.72", "Se -4.11 1.45 1.70", "Se -4.14 1.43 -1.65", "W -0.60 -0.69 -0.12", "Se 0.88 -1.48 -1.97", "W -2.54 2.48 0.01", "Se -0.85 1.39 -1.61", "Se -2.49 4.32 1.71", "Se -2.50 4.34 -1.69", "W 0.86 2.36 -0.08", "Se 2.37 1.27 1.61", "Se 2.50 1.39 -1.73", "Se 0.79 4.21 1.65", "Se 0.82 4.30 -1.68", "W 4.10 2.34 0.01", "W -2.44 -3.32 -0.03", "Se -0.74 -4.19 1.60", "Se -0.81 -4.31 -1.72", "W 0.84 -3.23 -0.15", "W -4.05 -0.45 0.04", "Se -2.29 -1.42 1.65", "Se -2.44 -1.42 -1.69"], "landing_from_below": ["Ga -0.92 -0.53 -3.80", "W 2.30 -0.57 -0.16", "Se 3.94 -1.42 1.60", "Se 4.13 -1.41 -1.70", "Se -3.97 1.46 1.61", "Se -4.15 1.46 -1.71", "W -0.63 -0.36 -0.31", "Se 0.86 -1.51 -1.97", "W -2.39 2.37 -0.15", "Se -0.88 1.50 -1.97", "Se -2.42 4.19 1.61", "Se -2.51 4.33 -1.72", "W 0.66 2.27 -0.15", "Se 2.15 1.24 1.58", "Se 2.46 1.42 -1.73", "Se 0.74 4.12 1.60", "Se 0.84 4.28 -1.70", "W 4.04 2.33 0.05", "W -2.38 -3.29 -0.03", "Se -0.72 -4.17 1.61", "Se -0.81 -4.33 -1.71", "W 0.86 -3.26 -0.15", "W -4.04 -0.41 -0.03", "Se -2.14 -1.23 1.50", "Se -2.46 -1.42 -1.74"], "top_of_the_path": ["Ga -0.62 -0.02 -2.47", "W 2.31 -0.56 -0.25", "Se 3.90 -1.38 1.57", "Se 4.18 -1.44 -1.72", "Se -3.85 1.49 1.55", "Se -4.11 1.46 -1.70", "W -0.45 -0.85 -0.09", "Se 1.06 -1.70 -2.12", "W -2.30 2.46 -0.26", "Se -0.94 2.20 -2.57", "Se -2.40 4.20 1.56", "Se -2.58 4.46 -1.74", "W 0.55 2.38 -0.35", "Se 2.02 1.28 1.42", "Se 2.43 1.44 -1.82", "Se 0.71 4.10 1.51", "Se 0.88 4.42 -1.77", "W 4.01 2.32 -0.01", "W -2.41 -3.35 0.02", "Se -0.74 -4.21 1.66", "Se -0.83 -4.38 -1.68", "W 0.82 -3.29 -0.12", "W -4.01 -0.44 -0.01", "Se -2.22 -1.35 1.62", "Se -2.46 -1.49 -1.70"]}, "run_times": ["relaxation with r²SCAN+rVV10 in our DFT code (3 atoms): 8 s on 8 vCPUs (AMD EPYC).", "starting structures, relaxed by the learned potential PET-MAD-S 1.6 (79 atoms): 58 s on 4 vCPUs (AMD EPYC).", "r²SCAN+rVV10 relaxations in our DFT code, with searches for lower electronic states, 26 runs (79 to 80 atoms): 139 to 688 s each on 16 vCPUs (AMD EPYC, Intel Xeon).", "a search for resting places and paths, by the learned potential PET-MAD-S 1.6 (80 atoms): 755 s on 8 vCPUs (Intel Xeon).", "r²SCAN+rVV10 climbing elastic band in our DFT code, with a search for lower electronic states at its top (80 atoms): 4,486 s on 16 vCPUs (Intel Xeon).", "single points in our DFT code, with searches for lower electronic states, by r²SCAN+rVV10, rev-vdW-DF2, RPBE, 6 runs (1 to 80 atoms): 396 to 2,915 s each on 16 vCPUs (AMD EPYC, AMD EPYC 9755, Intel Xeon).", "HSE06+rVV10 single point in our DFT code, started from r²SCAN+rVV10's, with searches for lower electronic states, 3 runs (80 atoms): 36 to 61 s each on one H100.", "single points in our DFT code, with searches for lower electronic states, by r²SCAN+rVV10 (79 atoms): 365 s on 16 vCPUs (AMD EPYC).", "HSE06+rVV10 single point in our DFT code, started from r²SCAN+rVV10's, with searches for lower electronic states, 2 runs (1 to 79 atoms): 32 to 45 s each on one H200.", "r²SCAN+rVV10 relaxation of the solid metal in our DFT code (4 atoms): 25 s on 8 vCPUs (AMD EPYC)."]}